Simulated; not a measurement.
{"formula": "GeSi", "space_group": "F-43m", "property": "a dopant's or impurity's charge states, levels and formation energy", "of": {"defect": "Ba on Ge's site"}, "series": ["Guests on Ge's site in GeSi (F-43m)", "Ba on Ge's site in different crystals"], "results": {"r²SCAN": {"method": {"name": "r²SCAN supercell at one k-point, searched from several starting structures in PBEsol, corrected for its size, and set against HSE06's band edges, with the energies of the states that are stable or nearly so from a larger supercell of 128 atoms at four k-points", "program": "VASP 6.6.1 for the supercells and the alignment of the band edges, and our DFT code for the host's permittivities, gap in HSE06 and competing phases, with our own scripts for the search, the relaxations and the size correction", "known_error": "As it's run here, against 16 measured levels of s and p elements on a site (12 in Si or Ge), this method was 0.09 eV off on average, or 7% of the gap (34% at worst), where guessing mid-gap is 31% off. That passed our mark. It gave no value for 2 more. The tests of the method as it's run here weren't blind: the calculation, and our rules for which values count, were refined after results on those cases had been seen, though nothing was fitted to them. Formation energies were checked only for 8 interstitial 3d metals in Si, and were 0.43 eV (16%) from measured ones on average, and mostly too low.", "formation_energies": "They are VASP's, all lowered by 0.02 eV, which is our DFT code's difference from it on single points at a charge of −1, each with its own elements. That is because VASP's PAW files here are lighter."}, "values": {"host_band_gap_in_HSE06_eV": 1.09, "stable_charges": [0, -1, -2], "further_charges_may_be_stable": true, "transition_levels": [{"charges": "0/-1", "above_valence_band_eV": 0.54, "below_conduction_band_eV": 0.55}, {"charges": "-1/-2", "above_valence_band_eV": 0.85, "below_conduction_band_eV": 0.24}], "formation_energy_with_fermi_level_at_valence_band_top_eV": {"0": 5.28, "-1": 5.82, "-2": 6.67}, "formation_energy_with_fermi_level_in_mid_gap_eV": 5.28, "growth_for_these_energies": {"favours_the_defect": "most", "chemical_potentials_from_elements_at_0_K_eV": {"Ba": -1.87, "Ge": 0.0}, "in_equilibrium_with": ["the phases into which the crystal would decompose, in its place", "elemental Ge", "solid BaGe₂ from the Materials Project"]}, "unpaired_electrons": {"0": 0, "-1": 1, "-2": 0}, "capture_of_a_carrier": {"check_of_the_relaxation_energy": {"method": "r²SCAN in VASP, on its own structures, corrected for each cell's size", "in_the_first_supercell_at_one_k_point_eV": 0.14, "in_128_atoms_with_four_k_points_eV": 0.09, "note": "With those four the defect's level is a partly filled band, which can hide a real Jahn–Teller distortion, so that cell's value may itself be too low."}, "charge_before": 0, "captures": "electron", "zero_phonon_line_eV": 0.55, "relaxation_energy_eV": 0.14, "mean_phonon_energy_meV": 24, "huang_rhys_factor": null, "classical_barrier_to_nonradiative_capture_eV": 0.32, "emission_peak_if_radiative_eV": 0.41, "emission_width_at_300_K_eV": 0.2}}, "bader_charges": {"method": "Bader's partition of r²SCAN's density in our DFT code, on VASP's structures and spins, in units of e. They are usually much smaller than formal charges.", "by_the_cell's_charge": {"0": {"guest": 1.1, "atom_that_it_replaces": -0.34, "nearest_neighbours": [{"element": "Ge", "count": 4, "mean_charge": -0.44, "in_the_perfect_crystal": -0.34}, {"element": "Si", "count": 6, "mean_charge": 0.15, "in_the_perfect_crystal": 0.34}]}, "−1": {"guest": 1.14, "atom_that_it_replaces": -0.34, "nearest_neighbours": [{"element": "Ge", "count": 4, "mean_charge": -0.5, "in_the_perfect_crystal": -0.34}, {"element": "Si", "count": 6, "mean_charge": 0.14, "in_the_perfect_crystal": 0.34}]}, "−2": {"guest": 1.16, "atom_that_it_replaces": -0.34, "nearest_neighbours": [{"element": "Ge", "count": 4, "mean_charge": -0.55, "in_the_perfect_crystal": -0.34}, {"element": "Si", "count": 6, "mean_charge": 0.13, "in_the_perfect_crystal": 0.34}]}}}, "second_code": {"method": "Our DFT code repeated the stable states in r²SCAN as single points on VASP's structures and spins, with its own PAW files and its own energies of the elements. It then searched each for a lower electronic state, with the spin free and the atoms held. The structures, the band edges, any change in a larger supercell and any hydrogen-like estimate are taken from the first calculation, so those aren't checked.", "levels_above_valence_band": {"(0/−1)": {"VASP_eV": 0.54, "dft_eV": 0.53, "difference_as_percent_of_the_gap": -1.1}, "(−1/−2)": {"VASP_eV": 0.85, "dft_eV": 0.85, "difference_as_percent_of_the_gap": -0.5}}, "formation_energy_from_the_elements_in_mid_gap": {"VASP_eV": 3.42, "dft_eV": 3.4, "difference_as_percent": -0.5}, "search_by_charge": {"0": "It found no state more than 0.05 eV lower.", "−1": "It found no state more than 0.05 eV lower.", "−2": "It found no state more than 0.05 eV lower."}}, "g0w0": {"method": "Our DFT code ran G₀W₀ from r²SCAN, without spin–orbit coupling, on the host's own cell, with a k-mesh of 4×4×4, and on the defect's closed shells, with the supercell's 54 sites and one k-point. A closed shell's quasiparticle gives the level with the atoms held, and our own code corrects that for the cell's size, taking its charge as a point. VASP's energy of the relaxation that follows is added where an electron leaves, and subtracted where one arrives. A level that takes several electrons at once is the mean of its steps. These levels weren't converged in the cell's size or checked against measurements, and a d or f level can depend strongly on the functional from which G₀W₀ starts.", "host's_gap_eV": 1.18, "levels": {"(0/−1)": {"r²SCAN's_level_as_percent_of_HSE06's_gap": 50, "G₀W₀'s_level_above_its_valence_band_eV": 0.65, "as_percent_of_its_gap": 55, "steps": [{"from_charge": 0, "to_charge": -1, "G₀W₀'s_level_with_the_atoms_held_eV": 1.13, "r²SCAN's_relaxation_energy_eV": 0.14, "change_in_a_larger_supercell_eV": -0.34}]}, "(−1/−2)": {"r²SCAN's_level_as_percent_of_HSE06's_gap": 78, "G₀W₀'s_level_above_its_valence_band_eV": 0.97, "as_percent_of_its_gap": 82, "steps": [{"from_charge": -2, "to_charge": -1, "G₀W₀'s_level_with_the_atoms_held_eV": 0.94, "r²SCAN's_relaxation_energy_eV": 0.17, "change_in_a_larger_supercell_eV": -0.14}]}}}}, "HSE06": {"method": {"name": "HSE06 supercell at one k-point, with the atoms relaxed from where r²SCAN left them after a search in PBEsol, and corrected for its size, with r²SCAN's changes of energy in a larger supercell of 128 atoms at four k-points", "program": "Our DFT code, after the semilocal runs in VASP 6.6.1, with our own scripts for the search, the relaxations and the size correction", "known_error": "As it's run here, against 18 measured levels of s and p elements on a site (13 in Si or Ge), this method was 0.08 eV off on average, or 9% of the gap (36% at worst), and mostly too high, where guessing mid-gap is 32% off. That passed our mark. The tests of the method as it's run here weren't blind: the calculation, and our rules for which values count, were refined after results on those cases had been seen, though nothing was fitted to them."}, "values": {"host_band_gap_eV": 1.09, "stable_charges": [0, -1, -2], "further_charges_may_be_stable": true, "transition_levels": [{"charges": "0/-1", "above_valence_band_eV": 0.5, "below_conduction_band_eV": 0.6}, {"charges": "-1/-2", "above_valence_band_eV": 0.83, "below_conduction_band_eV": 0.26}], "capture_of_a_carrier": {"check_of_the_relaxation_energy": {"method": "r²SCAN in VASP, on its own structures, corrected for each cell's size", "in_the_first_supercell_at_one_k_point_eV": 0.14, "in_128_atoms_with_four_k_points_eV": 0.09, "note": "With those four the defect's level is a partly filled band, which can hide a real Jahn–Teller distortion, so that cell's value may itself be too low."}, "charge_before": 0, "captures": "electron", "zero_phonon_line_eV": 0.6, "relaxation_energy_eV": 0.21, "mean_phonon_energy_meV": 21, "huang_rhys_factor": null, "classical_barrier_to_nonradiative_capture_eV": 0.17, "emission_peak_if_radiative_eV": 0.38, "emission_width_at_300_K_eV": 0.25}}}, "DD-RSH-CAM": {"method": {"name": "DD-RSH-CAM supercell at one k-point, with the atoms relaxed from where r²SCAN left them after a search in PBEsol, and corrected for its size, with r²SCAN's changes of energy in a larger supercell of 128 atoms at four k-points", "program": "Our DFT code, after the semilocal runs in VASP 6.6.1, with our own scripts for the search, the relaxations and the size correction", "known_error": "As it's run here, against 16 measured levels of s and p elements on a site (13 in Si or Ge), this method was 0.10 eV off on average, or 10% of the gap (42% at worst), and mostly too high, where guessing mid-gap is 31% off. That passed our mark. It gave no value for 2 more. The tests of the method as it's run here weren't blind: the calculation, and our rules for which values count, were refined after results on those cases had been seen, though nothing was fitted to them."}, "values": {"host_band_gap_eV": 1.01, "stable_charges": [0, -1, -2], "further_charges_may_be_stable": true, "transition_levels": [{"charges": "0/-1", "above_valence_band_eV": 0.46, "below_conduction_band_eV": 0.55}, {"charges": "-1/-2", "above_valence_band_eV": 0.77, "below_conduction_band_eV": 0.23}], "capture_of_a_carrier": {"check_of_the_relaxation_energy": {"method": "r²SCAN in VASP, on its own structures, corrected for each cell's size", "in_the_first_supercell_at_one_k_point_eV": 0.14, "in_128_atoms_with_four_k_points_eV": 0.09, "note": "With those four the defect's level is a partly filled band, which can hide a real Jahn–Teller distortion, so that cell's value may itself be too low."}, "charge_before": 0, "captures": "electron", "zero_phonon_line_eV": 0.55, "relaxation_energy_eV": 0.21, "mean_phonon_energy_meV": null, "huang_rhys_factor": null, "classical_barrier_to_nonradiative_capture_eV": 0.14, "emission_peak_if_radiative_eV": 0.34, "emission_width_at_300_K_eV": null}}}}, "agreement": "The functionals r²SCAN, HSE06 and DD-RSH-CAM agree that this defect can turn negative (an acceptor level), and that it is stable at a charge of 0, −1 and −2. A level counts here however deep it is, and needn't dope the crystal. Further charges may be stable in each. Of the levels that can be compared, (0/−1) differs most: r²SCAN, HSE06 and DD-RSH-CAM put it 50%, 46% and 46% of the way up their gaps, and differ by 4% of the gap. These results aren't independent: the hybrids start from r²SCAN's structures and spins, or from each other's, and try no other charge, and r²SCAN takes HSE06's band edges.", "formation_energy_from_the_elements_in_mid_gap": {"about": "The guest comes from its element at 0 K, and any atom that it replaces returns to its own, so no compound limits their chemical potentials. The Fermi level is in the middle of HSE06's gap, and each method has its own lowest charge there. The elements have r²SCAN's structures and magnetic orders in each method, but for weak moments and moves worth under 0.05 eV, and any change that r²SCAN found in a larger supercell is added in each. Unless it's noted otherwise, the r²SCAN and rev-vdW-DF2 values are VASP's, shifted by our DFT code's difference from it on single points in r²SCAN. The HSE06 value comes from the same code and supercells as its levels, with no dispersion forces. The rev-vdW-DF2 value comes from single points in VASP on r²SCAN's structures and spins, at each charge within 0.5 eV of the lowest in r²SCAN. HSE06's and rev-vdW-DF2's formation energies haven't been checked against measurements.", "r²SCAN": {"program": "VASP, shifted towards our DFT code", "charge": -1, "energy_eV": 3.4}, "HSE06": {"program": "our DFT code", "charge": -1, "energy_eV": 3.54, "by_charge_with_fermi_level_at_valence_band_top_eV": {"0": 3.59, "−1": 4.08, "−2": 4.91}}, "rev-vdW-DF2": {"program": "VASP, shifted towards our DFT code", "charge": -1, "energy_eV": 2.74}, "agreement": {"on_the_sign": "they agree", "spread_eV": 0.8, "spread_as_percent_of_the_mean_size": 25}}, "explaining_quantities": {"about": "These are for the first supercell, and the charges that came out stable, except those whose energy is only an estimate. Each functional relaxes from the last one's structure, and stops once it's predicted to gain under 8 meV more (16 in r²SCAN, after its first step), so distances may be a few hundredths of an Å off its own minimum, or still the last one's. One k-point can split bonds that should be equal, by as much as 6% for a soft centre in a narrow gap, and so a splitting of that size doesn't show a real distortion. A guest's move off its site may be false too. Orbitals are Kohn–Sham ones at the supercell's one k-point, which misses the band edges, and count from that functional's own valence-band top with no correction for the cell's charge, so they aren't transition levels. The nearest atoms needn't all be bonded.", "host_band_edges_on_r²SCAN's_structure_with_the_mean_potentials_aligned": {"r²SCAN": {"valence_band_top_eV": 0.0, "conduction_band_bottom_eV": 0.78}, "HSE06": {"valence_band_top_eV": -0.21, "conduction_band_bottom_eV": 0.89}}, "host_static_permittivity_in_r²SCAN_principal_values": [13.0, 13.0, 13.0], "r²SCAN": {"moments_and_shares": "within VASP's atomic spheres", "nearest_atoms_of_the_replaced_atom_Å": {"Si": [2.4, 2.4, 2.41, 2.4]}, "by_charge": {"0": {"nearest_atoms_Å": {"Si": [2.85, 2.93, 3.04, 3.05, 3.45, 3.48], "Ge": [3.21, 3.23, 3.4, 3.42]}, "guest_off_its_site_Å": 1.28, "largest_move_of_a_host_atom_Å": 1.29, "the_cell's_moment_μB": 0, "highest_filled_orbital": {"eV": -0.16, "percent_on_the_guest": 5}, "lowest_empty_orbital": {"eV": 0.71, "percent_on_the_guest": 6}}, "-1": {"nearest_atoms_Å": {"Si": [3.05, 3.05, 3.09, 3.09, 3.52, 3.53], "Ge": [3.3, 3.3, 3.31, 3.32]}, "guest_off_its_site_Å": 1.25, "largest_move_of_a_host_atom_Å": 1.23, "the_cell's_moment_μB": 1, "moment_on_the_guest_μB": 0.01, "highest_filled_orbital": {"eV": 0.23, "percent_on_the_guest": 2}, "lowest_empty_orbital": {"eV": 0.63, "percent_on_the_guest": 3}}, "-2": {"nearest_atoms_Å": {"Si": [3.06, 3.06, 3.22, 3.22, 3.56, 3.57], "Ge": [3.28, 3.28, 3.29, 3.29]}, "guest_off_its_site_Å": 1.24, "largest_move_of_a_host_atom_Å": 1.38, "the_cell's_moment_μB": 0, "highest_filled_orbital": {"eV": 0.28, "percent_on_the_guest": 2}, "lowest_empty_orbital": {"eV": 1.18, "percent_on_the_guest": 0}}}}, "HSE06": {"moments_and_shares": "Hirshfeld's and Voronoi's, in our DFT code", "nearest_atoms_of_the_replaced_atom_Å": {"Si": [2.4, 2.4, 2.41, 2.4]}, "by_charge": {"0": {"nearest_atoms_Å": {"Si": [2.85, 2.92, 3.06, 3.07, 3.41, 3.44], "Ge": [3.21, 3.23, 3.37, 3.39]}, "guest_off_its_site_Å": 1.3, "largest_move_of_a_host_atom_Å": 1.29, "the_cell's_moment_μB": 0, "highest_filled_orbital": {"eV": -0.13, "percent_on_the_guest": 7}, "lowest_empty_orbital": {"eV": 1.07, "percent_on_the_guest": 5}}, "-1": {"nearest_atoms_Å": {"Si": [3.07, 3.07, 3.08, 3.08, 3.48, 3.49], "Ge": [3.28, 3.29, 3.29, 3.3]}, "guest_off_its_site_Å": 1.28, "largest_move_of_a_host_atom_Å": 1.23, "the_cell's_moment_μB": 1, "moment_on_the_guest_μB": 0.03, "highest_filled_orbital": {"eV": 0.32, "percent_on_the_guest": 3}, "lowest_empty_orbital": {"eV": 0.95, "percent_on_the_guest": 3}}, "-2": {"nearest_atoms_Å": {"Si": [3.07, 3.08, 3.21, 3.21, 3.53, 3.54], "Ge": [3.26, 3.27, 3.27, 3.28]}, "guest_off_its_site_Å": 1.26, "largest_move_of_a_host_atom_Å": 1.37, "the_cell's_moment_μB": 0, "highest_filled_orbital": {"eV": 0.35, "percent_on_the_guest": 2}, "lowest_empty_orbital": {"eV": 1.52, "percent_on_the_guest": 0}}}}, "DD-RSH-CAM": {"moments_and_shares": "Hirshfeld's and Voronoi's, in our DFT code", "nearest_atoms_of_the_replaced_atom_Å": {"Si": [2.4, 2.4, 2.41, 2.4]}, "by_charge": {"0": {"nearest_atoms_Å": {"Si": [2.85, 2.92, 3.05, 3.06, 3.39, 3.42], "Ge": [3.2, 3.22, 3.36, 3.38]}, "guest_off_its_site_Å": 1.32, "largest_move_of_a_host_atom_Å": 1.29, "the_cell's_moment_μB": 0, "highest_filled_orbital": {"eV": -0.18, "percent_on_the_guest": 6}, "lowest_empty_orbital": {"eV": 1.04, "percent_on_the_guest": 5}}, "-1": {"nearest_atoms_Å": {"Si": [3.06, 3.06, 3.08, 3.08, 3.46, 3.48], "Ge": [3.28, 3.28, 3.28, 3.29]}, "guest_off_its_site_Å": 1.3, "largest_move_of_a_host_atom_Å": 1.23, "the_cell's_moment_μB": 1, "moment_on_the_guest_μB": 0.03, "highest_filled_orbital": {"eV": 0.28, "percent_on_the_guest": 3}, "lowest_empty_orbital": {"eV": 0.9, "percent_on_the_guest": 3}}, "-2": {"nearest_atoms_Å": {"Si": [3.06, 3.07, 3.21, 3.21, 3.52, 3.52], "Ge": [3.26, 3.26, 3.26, 3.27]}, "guest_off_its_site_Å": 1.28, "largest_move_of_a_host_atom_Å": 1.37, "the_cell's_moment_μB": 0, "highest_filled_orbital": {"eV": 0.29, "percent_on_the_guest": 2}, "lowest_empty_orbital": {"eV": 1.44, "percent_on_the_guest": 0}}}}}, "structure": {"host": {"relaxed_in": "r²SCAN", "relaxed_by": "our DFT code", "cell": {"a": 5.547}, "sites": [["Ge", "4a", 0, 0, 0], ["Si", "4c", 0.25, 0.25, 0.25]], "starting_structure": "a calculated one from the Materials Project"}, "defect_in_r²SCAN": {"supercell_vectors_Å": [[-8.32, 0.0, 8.32], [0.0, 8.32, 8.32], [-8.32, 8.32, 0.0]], "the_16_nearest_atoms_from_the_guest_by_charge_Å": {"0": [["Si", 2.02, -0.29, -1.99], ["Si", -1.99, -0.72, 2.02], ["Si", -0.95, 2.58, -1.31], ["Si", 1.34, 2.56, 0.99], ["Ge", -2.76, -1.65, -0.13], ["Ge", 0.17, -1.63, 2.79], ["Ge", 0.23, -1.55, -3.02], ["Ge", 3.05, -1.54, -0.19], ["Si", -1.17, -2.87, -1.53], ["Si", 1.56, -2.86, 1.2], ["Ge", -2.52, 1.5, 2.55], ["Ge", -2.46, 1.37, -2.83], ["Ge", 2.87, 1.36, 2.51], ["Si", -3.92, -0.08, -1.55], ["Si", 1.58, -0.08, 3.96], ["Ge", 0.2, -4.3, -0.16]], "-1": [["Si", 1.16, 2.57, 1.17], ["Si", -1.15, 2.59, -1.14], ["Si", -2.1, -0.79, 2.12], ["Si", 2.12, -0.81, -2.1], ["Ge", -0.02, -1.63, -2.87], ["Ge", -2.88, -1.62, -0.01], ["Ge", 2.89, -1.61, 0.05], ["Ge", 0.04, -1.61, 2.9], ["Si", -1.39, -2.93, -1.37], ["Si", 1.4, -2.92, 1.41], ["Ge", -2.67, 1.37, -2.66], ["Ge", 2.68, 1.38, 2.69], ["Ge", 2.76, 1.35, -2.73], ["Ge", -2.75, 1.35, 2.78], ["Ge", 0.01, -4.32, 0.02], ["Si", -1.39, -0.08, -4.11]], "-2": [["Si", 1.17, 2.57, 1.18], ["Si", -1.16, 2.59, -1.15], ["Si", 2.18, -0.94, -2.17], ["Si", -2.17, -0.93, 2.19], ["Ge", -0.04, -1.63, -2.84], ["Ge", -2.84, -1.63, -0.04], ["Ge", 2.86, -1.61, 0.07], ["Ge", 0.06, -1.61, 2.87], ["Si", -1.4, -2.97, -1.39], ["Si", 1.42, -2.95, 1.42], ["Ge", -2.67, 1.37, -2.67], ["Ge", 2.69, 1.38, 2.7], ["Ge", 2.74, 1.32, -2.71], ["Ge", -2.72, 1.31, 2.76], ["Si", -1.39, -0.09, -4.1], ["Ge", 0.01, -4.33, 0.02]]}}}, "notes": {"on all the methods": ["Charges from 0 to −2 were calculated, in a supercell of 54 atoms whose images lie 11.8 Å apart. There, at one mean-value k-point, away from Γ, VASP relaxed 47 defect structures with PBEsol, and then, with r²SCAN, the best at each charge that the defect held. A relaxation stops, often at its first step in the second functional, once it is predicted to gain under 4 meV more in the first or 8 meV in the second (16 after its first step), and that gain is counted. One that runs out of steps may have up to 50 meV left. The size correction (after Kumagai and Oba) uses a static permittivity of 13.0. Of the structures in PBEsol, 36 began from random distortions, at charges of 0, −1 and −2. Where PBEsol left other forms near the best there, the lowest few were relaxed in r²SCAN too. That stage found no clearly lower state that is counted. Since the first supercell's size can decide between close structures, one more of them, at a charge of −1, was relaxed in r²SCAN in a larger one too. No clearly lower state came of that.", "No run was made at a positive charge, since the search stops where PBEsol shows no level of the defect's own for more holes, so such a state isn't ruled out. That near the conduction-band bottom, and at so high a charge, (−1/−2) may not lie in the gap at all, given the error of the correction for the cell's size.", "At a charge of 0 and −1 the larger supercell changed the energy by far more than is usual, so the two cells may have relaxed to different structures, and the energies and levels there are less sure. The capture's numbers may then be far off, since its energy includes that change, and its relaxation is the first cell's.", "Only the nearest neighbours are listed, so longer bonds may be left out.", "Every value leaves out spin–orbit coupling, which in r²SCAN narrows the host's gap by 0.06 eV (7%).", "The host was relaxed with its symmetry kept. On a coarser k-mesh that both codes took, VASP's gap with the supercell's PAW files differs from our DFT code's in HSE06 by +0.009 eV (+0.9%), and in DD-RSH-CAM by +0.058 eV (+5.8%). The conduction-band bottom is set by our DFT code's gap, so depths below it from VASP's cells would change by as much against VASP's own.", "DD-RSH-CAM's share of exact exchange comes from the electronic permittivity in r²SCAN, and wasn't made self-consistent. Fitted to the screening in the random-phase approximation on r²SCAN's bands, its inverse range is 1.22 Å⁻¹.", "The search can still miss a lower structure. In 91 settled defects of a random sample, twelve further random starting structures at each charge that they held lowered the least energy at some Fermi level by over 0.1 eV in 11, in r²SCAN's first supercell. The median of those falls was 0.4 eV (17% of the gap), and the largest 1.9 eV. Counting unstable charges too, 27 of 424 states fell by over 0.1 eV. This record's values include no such further random structures.", "To scale any error here, 0.1 eV is 9.1% of this crystal's gap in HSE06. The tests and other runs of ours that the methods' notes cite mostly used earlier builds of the programs."], "on r²SCAN": ["Aligned by the mean electrostatic potential, HSE06's valence-band top lies 0.21 eV below r²SCAN's, and its conduction-band bottom 0.11 eV above r²SCAN's, whose gap is 0.78 eV with the supercell's settings. Unless it is said below, a deep level stays put while those edges move, so its depth changes by that edge's shift.", "With r²SCAN, VASP also relaxed the states that are stable or nearly so in a larger supercell, of 128 atoms whose images lie 15.7 Å apart, and corrected them likewise. That changed their energies by +0.89 eV at 0, +0.55 eV at −1 and +0.41 eV at −2. In that cell they and the perfect crystal were last relaxed with four k-points in place of one, which by itself changed their energies by up to 0.43 eV. The results include those changes, while the structures and the relaxation that follows a capture are the first cell's. Any other charge takes the change of the nearest one that was repeated. Counting from the valence-band top, the first cell alone gave (0/−1) at 0.89 eV; (−1/−2) at 0.99 eV. A still larger cell might move (0/−1), (−1/−2) and the formation energy by up to as much again, either way.", "At a charge of −2, it has 6 Si at 3.06 to 3.57 Å and 4 Ge at 3.28 Å, where Ge had 4 Si at 2.40 Å, and lies 1.2 Å off the site, and 2 Si atoms have moved 1.4 Å away from the defect's site. At a charge of −1, with one unpaired electron and 55% of the atoms' spin on two Si and two Ge, it has 6 Si at 3.05 to 3.53 Å and 4 Ge at 3.31 Å, where Ge had 4 Si at 2.40 Å, and lies 1.2 Å off the site, and 2 Si atoms have moved 1.2 Å away from the defect's site. At a charge of 0, it has 6 Si at 2.85 to 3.48 Å and 4 Ge at 3.21 to 3.42 Å, where Ge had 4 Si at 2.40 Å, and lies 1.3 Å off the site, and one Si atom has moved 1.3 Å away from the defect's site.", "These energies put the crystal 14 meV per atom above its competing phases of other formulas, which is within the functional's error, so it is taken as level with them, which narrows the chemical potentials' range or fixes them.", "At a charge of 0 the defect can capture an electron from the conduction-band bottom, which frees 0.55 eV. The atoms then move, by 7.0 amu^½ Å in mass-weighted distance, and give 0.14 eV to phonons, so the emission peaks at 0.41 eV. By the forces that set off that motion, the phonons' mean energy is 24 meV. That makes the band 0.13 eV wide at half its height in the cold, and 0.20 eV at 300 K. The two states' parabolas cross 0.32 eV up, which is the classical barrier to capture without light. Any error in HSE06's gap passes into these energies. Stiff modes rule the phonons' mean energy, and far softer ones the atoms' motion, so that Huang–Rhys factor can't be trusted. In our tests of an earlier version of this method in GaN, emission peaks were 0.15 to 0.9 eV too low, or 4 to 26% of its gap.", "The supercell's shape and volume were held, and the strain around this Ba reaches its images, so the formation energies may be too high or too low.", "The chemical potentials rest on energies at 0 K in r²SCAN, by our DFT code, of the elements, the host and any competing phases, each relaxed within its symmetry and searched for lower magnetic states in small cells. Those phases were picked from lists of known and predicted crystals by earlier calculations and learned potentials' estimates, so one may have been missed. Unmeasured cells that seem to be only the host with a little of the guest weren't counted."], "on HSE06": ["Our DFT code then relaxed the perfect cell and three of the defect's structures in HSE06, on the same lattice. The perfect cell's atoms hardly moved. The valence-band top is the perfect cell's highest level, moved by HSE06's step from its k-point to the true top, and the gap of 1.1 eV is HSE06's by our DFT code.", "At each structure's end our DFT code searched for a lower electronic state, with the net spin free. The atoms were held in that search, so it can miss a state that is lower only once they have moved. For the states that count it found none more than 0.03 eV lower.", "With r²SCAN, VASP also relaxed the states that are stable or nearly so in a larger supercell, of 128 atoms whose images lie 15.7 Å apart, and corrected them likewise. That changed their energies by +0.89 eV at 0, +0.55 eV at −1 and +0.41 eV at −2. In that cell they and the perfect crystal were last relaxed with four k-points in place of one, which by itself changed their energies by up to 0.43 eV. HSE06 wasn't run in that cell, and its energies at those charges are given the same changes. A still larger cell might move a level by up to as much again, either way. Any other charge takes the change of the nearest one that was repeated.", "As the Fermi level rises through the gap, the defect's charge goes from 0 to −1, then −2. (0/−1) lies 0.50 eV above the valence-band top and 0.60 eV below the conduction-band bottom. (−1/−2) lies 0.83 eV above the valence-band top and 0.26 eV below the conduction-band bottom. No positive state was found to be stable in the gap.", "Counting from the valence-band top, the study from r²SCAN's energies, in the same gap, has (0/−1) at 0.54 eV; (−1/−2) at 0.85 eV.", "At a charge of −2, it has 6 Si at 3.07 to 3.54 Å and 4 Ge at 3.27 Å, where Ge had 4 Si at 2.40 Å, and lies 1.3 Å off the site, and 2 Si atoms have moved 1.4 Å away from the defect's site. At a charge of −1, with one unpaired electron and 30% of the atoms' spin on two Si, it has 6 Si at 3.07 to 3.49 Å and 4 Ge at 3.29 Å, where Ge had 4 Si at 2.40 Å, and lies 1.3 Å off the site, and 2 Si atoms have moved 1.2 Å away from the defect's site. At a charge of 0, it has 6 Si at 2.85 to 3.44 Å and 4 Ge at 3.21 to 3.39 Å, where Ge had 4 Si at 2.40 Å, and lies 1.3 Å off the site, and one Si atom has moved 1.3 Å away from the defect's site.", "The defect's own relaxation in HSE06 gained 0.01 eV at 0, 0.01 eV at −1 and 0.01 eV at −2.", "At a charge of 0 the defect can capture an electron from the conduction-band bottom, which frees 0.60 eV. The atoms then move, by 6.7 amu^½ Å in mass-weighted distance, and give 0.21 eV to phonons, so the emission peaks at 0.38 eV. By the forces that set off that motion, the phonons' mean energy is 21 meV. That makes the band 0.16 eV wide at half its height in the cold, and 0.25 eV at 300 K. The two states' parabolas cross 0.17 eV up, which is the classical barrier to capture without light. Any error in HSE06's gap passes into these energies. Stiff modes rule the phonons' mean energy, and far softer ones the atoms' motion, so that Huang–Rhys factor can't be trusted. This hybrid's light, as it's calculated here, wasn't checked against measurement."], "on DD-RSH-CAM": ["Our DFT code then relaxed the perfect cell and three of the defect's structures in DD-RSH-CAM, on the same lattice. The perfect cell's atoms hardly moved. The valence-band top is the perfect cell's highest level, moved by DD-RSH-CAM's step from its k-point to the true top, and the gap of 1.0 eV is DD-RSH-CAM's by our DFT code. DD-RSH-CAM's share of exact exchange falls from 100% at short range to 8% at long range, which is the inverse of the crystal's electronic permittivity, and is half way between at 0.4 Å.", "At each structure's end our DFT code searched for a lower electronic state, with the net spin free. The atoms were held in that search, so it can miss a state that is lower only once they have moved. For the states that count it found none more than 0.03 eV lower.", "With r²SCAN, VASP also relaxed the states that are stable or nearly so in a larger supercell, of 128 atoms whose images lie 15.7 Å apart, and corrected them likewise. That changed their energies by +0.89 eV at 0, +0.55 eV at −1 and +0.41 eV at −2. In that cell they and the perfect crystal were last relaxed with four k-points in place of one, which by itself changed their energies by up to 0.43 eV. DD-RSH-CAM wasn't run in that cell, and its energies at those charges are given the same changes. A still larger cell might move a level by up to as much again, either way. Any other charge takes the change of the nearest one that was repeated.", "As the Fermi level rises through the gap, the defect's charge goes from 0 to −1, then −2. (0/−1) lies 0.46 eV above the valence-band top and 0.55 eV below the conduction-band bottom. (−1/−2) lies 0.77 eV above the valence-band top and 0.23 eV below the conduction-band bottom. No positive state was found to be stable in the gap.", "Counting from the valence-band top, the study from r²SCAN's energies, in HSE06's gap of 1.1 eV, has (0/−1) at 0.54 eV; (−1/−2) at 0.85 eV. That puts (0/−1) 0.55 eV and (−1/−2) 0.24 eV below HSE06's conduction-band bottom.", "At a charge of −2, it has 6 Si at 3.06 to 3.52 Å and 4 Ge at 3.26 Å, where Ge had 4 Si at 2.40 Å, and lies 1.3 Å off the site, and 2 Si atoms have moved 1.4 Å away from the defect's site. At a charge of −1, with one unpaired electron and 42% of the atoms' spin on two Si and two Ge, it has 6 Si at 3.06 to 3.48 Å and 4 Ge at 3.28 Å, where Ge had 4 Si at 2.40 Å, and lies 1.3 Å off the site, and 2 Si atoms have moved 1.2 Å away from the defect's site. At a charge of 0, it has 6 Si at 2.85 to 3.42 Å and 4 Ge at 3.20 to 3.38 Å, where Ge had 4 Si at 2.40 Å, and lies 1.3 Å off the site, and one Si atom has moved 1.3 Å away from the defect's site.", "The defect's own relaxation in DD-RSH-CAM gained 0.02 eV at 0, 0.02 eV at −1 and 0.02 eV at −2.", "At a charge of 0 the defect can capture an electron from the conduction-band bottom, which frees 0.55 eV. The atoms then move, by 6.8 amu^½ Å in mass-weighted distance, and give 0.21 eV to phonons, so the emission peaks at 0.34 eV. The two states' parabolas cross 0.14 eV up, which is the classical barrier to capture without light. Any error in DD-RSH-CAM's gap passes into these energies. With the atoms held, the captured electron's level lies near its band as the supercell's own run has that, which needn't be at the edge from which these energies count. So it may be mixed with that band's states, which would weaken the forces, and the phonons' energy, the Huang–Rhys factor and any emission's width aren't settled. This hybrid's light, as it's calculated here, wasn't checked against measurement."]}, "run_times": ["HSE06 single point, with a search for lower states, in our DFT code (54 atoms): 113 s on 8 vCPUs (AMD EPYC).", "HSE06 relaxation, with a search for lower states, in our DFT code, 4 runs (54 atoms): 66 to 300 s each on 8 vCPUs (AMD EPYC, Intel Xeon).", "HSE06 band edges of the host in our DFT code (2 atoms): 5 s on 16 vCPUs (AMD EPYC).", "DD-RSH-CAM single point, with a search for lower states, in our DFT code (54 atoms): 104 s on 8 vCPUs (AMD EPYC).", "DD-RSH-CAM relaxation, with a search for lower states, in our DFT code, 4 runs (54 atoms): 64 to 311 s each on 8 vCPUs (AMD EPYC, Intel Xeon).", "DD-RSH-CAM band edges of the host in our DFT code (2 atoms): 7 s on 16 vCPUs (AMD EPYC).", "HSE06 single point, with a search for lower states, in our DFT code (54 atoms): 12 s on one H100.", "DD-RSH-CAM single point, with a search for lower states, in our DFT code (54 atoms): 15 s on one H200.", "HSE06 single point of a reference in our DFT code, 2 runs (1 to 2 atoms): 9 to 16 s each on 8 vCPUs (AMD EPYC).", "r²SCAN single point, with a search for lower states, in our DFT code, 4 runs (54 atoms): 35 to 87 s each on 8 vCPUs (AMD EPYC, Intel Xeon).", "r²SCAN single point of a reference in our DFT code, 2 runs (1 to 2 atoms): 4 to 6 s each on 8 vCPUs (AMD EPYC, Intel Xeon).", "G₀W₀ of the host in our DFT code (2 atoms): 7 s on 16 vCPUs (AMD EPYC).", "G₀W₀ of a doped supercell in our DFT code, 2 runs (54 atoms): 43 s each on 16 vCPUs (AMD EPYC)."]}